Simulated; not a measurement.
{"formula": "TiPd4In3", "space_group": "P4/mmm", "property": "plasma frequency and Fermi velocity", "method": {"name": "r²SCAN", "program": "The DFT code and BoltzTraP2 26.3.1", "known_error": "In our tests on 28 metals, its plasma frequencies missed the measured ones by 13% in the median and were mostly too high, most of all in the magnets Fe and FeSn, at 1.7 and 2.6 times the measured."}, "notes": ["BoltzTraP2 interpolated the bands from 144 irreducible k-points. The sums over the Fermi surface are at 300 K, without spin–orbit coupling. The plasma frequency is Drude's, unscreened. All electrons are taken to have one mean free path λ, which isn't calculated. Correlations that make electrons heavier are left out."], "structure": {"cell": {"a": 4.57, "c": 6.5}, "sites": [["Ti", "1a", 0, 0, 0], ["Pd", "4i", 0, 0.5, 0.2365], ["In", "1b", 0, 0, 0.5], ["In", "1c", 0.5, 0.5, 0], ["In", "1d", 0.5, 0.5, 0.5]], "relaxed_in": "r²SCAN", "starting_structure": "a calculated one from the Alexandria database"}, "values": {"plasma_frequency_eV": 4.37, "rms_fermi_velocity_1e5_m_per_s": 4.61, "resistivity_times_mean_free_path_1e-16_ohm_m2": 13.4, "lowest_plasma_frequency_eV": 3.8, "highest_plasma_frequency_eV": 4.63, "resistivity_times_mean_free_path_along_best_axis_1e-16_ohm_m2": 12.6, "resistivity_times_mean_free_path_along_worst_axis_1e-16_ohm_m2": 15.3}, "ground_state": {"method": "r²SCAN", "program": "dft", "energy_above_hull_meV_per_atom": 13, "magnetic_order": "none"}, "notes_on_the_results": {"notes": ["The plasma frequency is 4.63 eV in the ab plane and 3.80 along c, with a root mean square of 4.37. On their own k-mesh, these sums have 0.58 states per eV and atom at the Fermi level.", "The resistivity times λ is 12.6 × 10⁻¹⁶ Ω m² in the ab plane and 15.3 along c, with a harmonic mean of 13.4."]}, "run_times": {"this_property": ["r²SCAN single point with band energies, 2 runs (8 atoms, 360 k-points): 14 s (bands at 60 k-points) and 19 s (bands at 144 k-points) on 4 vCPUs (AMD EPYC).", "r²SCAN single point with band energies (8 atoms, 360 k-points, bands at 320 k-points): 14 s on 16 vCPUs (AMD EPYC).", "BoltzTraP2, band interpolation and Boltzmann transport, 2 runs (8 atoms): 5 s (5 bands, 60 irreducible k-points) and 6 s (6 bands, 144 irreducible k-points) on 4 vCPUs (AMD EPYC).", "Together these used 6.7 vCPU-minutes."]}}